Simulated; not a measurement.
{"formula": "Bi(BF4)3", "space_group": "P6_3/m", "property": "large polarons", "method": {"name": "r²SCAN, by Fröhlich's model and Feynman's solution of it, from the band masses, the Born charges and the vibrations at Γ", "program": "dft", "known_error": "In our tests on six simple semiconductors and halides, the electrons' coupling lay within 20% of the value that follows from measurements in five (listed by Devreese, arXiv:cond-mat/0004497) and was half of it in CuCl (whose measured phonon we took from memory), and holes, edges of d or f bands and compounds of Pb, Bi or Po weren't tested."}, "notes": ["Spin–orbit coupling is left out. Where an edge is made of the levels of Bi, other than s levels, it can change that carrier's mass severalfold, and the other values change with the mass.", "Masses are in electron masses, at the polar phonons' energy from each band edge, and α is the Fröhlich coupling. The model leaves out short-range forces, which can trap a carrier whatever its α.", "Here k is in the reciprocal vectors of the cell that is given.", "The remaining notes are on the crystal's structure and ground state.", "Without spin–orbit coupling, the gap in r²SCAN of a compound of Pb, Bi or Po can be far wider than the real one, as it is in PbTe and Bi₂Te₃.", "With spin–orbit coupling a gap in r²SCAN is usually too narrow, so it needn't be nearer the real one than the gap without."], "caution": "Some of these results are doubtful; see the notes after them.", "structure": {"cell": {"a": 8.947, "c": 5.754}, "sites": [["Bi", "2c", "1/3", "2/3", 0.25], ["B", "6h", 0.3836, 0.0923, 0.25], ["F", "6h", 0.0245, 0.4738, 0.25], ["F", "6h", 0.2123, 0.0115, 0.25], ["F", "12i", 0.2018, 0.7456, 0.5515]], "relaxed_in": "r²SCAN", "starting_structure": "a guess, made by putting other elements into another crystal's structure, and relaxing or resizing it with learned potentials"}, "values": {"electron_frohlich_coupling": 10.4, "electron_polaron_binding_meV": null, "electron_polaron_mass_m_e": null, "hole_frohlich_coupling": null, "hole_polaron_binding_meV": null, "hole_polaron_mass_m_e": null, "mean_longitudinal_polar_phonon_meV": 48}, "ground_state": {"method": "r²SCAN", "program": "dft", "energy_above_hull_meV_per_atom": 0, "magnetic_order": "none"}, "notes_on_the_results": {"notes": ["ε∞ is 2.12 and ε₀ is 9.04, and 1/ε∞ − 1/ε₀, as a mean over directions, is 0.358. The longitudinal polar modes that screen most lie between 25 and 131 meV. One mean stands for them only roughly.", "Electrons, at K: the conductivity mass is 2.2, and α uses ⟨√m⟩² = 2.5. Summed over the polar modes, α is 10.36, and with a mean phonon of 48 meV the length √(ħ/2mω) is 5.6 Å. The polaron is bound by 683 meV, and its mass is 650. With the band's anisotropy, the coupling is taken to add to the polaron's mass as α = 12.14 would in a round band. By direction and band, the masses run from about 1.2 to 4.5 or more, so one mass stands for them only roughly. The polaron's binding and mass count as no value, since so strongly coupled a carrier may well trap itself and hop, which a large polaron's model doesn't describe.", "Holes, at H: the conductivity mass is 16, and α uses ⟨√m⟩² = 26, over 2 bands. Summed over the polar modes, α is 33.11, and with a mean phonon of 47 meV the length √(ħ/2mω) is 1.8 Å. The polaron is bound by 5650 meV, and its mass is 8000000. With the band's anisotropy, the coupling is taken to add to the polaron's mass as α = 71.47 would in a round band. The bands' mixing, which is left out, would make the polaron heavier. By direction and band, the masses run from about 3.7 to 520 or more, so one mass stands for them only roughly. The polaron's binding and mass are unsure, since so strongly coupled a carrier may well trap itself and hop, which a large polaron's model doesn't describe. None of these numbers for the holes counts as a value, since in r²SCAN another valley at a point near k = (0, 0, 0.42), or a flat stretch of the band, lies within 0.05 eV of their edge, and the model leaves that out."]}, "run_times": {"this_property": ["r²SCAN DFPT Γ-point phonons, permittivity and Born charges with their ground state (32 atoms, 36 k-points, further k-points of its own for the field's response): 67 s on 16 vCPUs (AMD EPYC).", "r²SCAN single point with band energies, 3 runs (32 atoms, 36 k-points): from 10 s (bands at 20 k-points) to 20 s (bands at 71 k-points) on 16 vCPUs (AMD EPYC), summing to 50 s.", "r²SCAN single point with band energies, 3 runs (32 atoms, 36 k-points): from 16 s to 17 s (both of those: bands at 1 k-point) on 4 vCPUs (AMD EPYC), summing to 49 s.", "Together these used 34 vCPU-minutes."]}}